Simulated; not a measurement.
{"formula": "LiCrGe2O6", "space_group": "P2_1/c", "property": "refractive index and optical absorption", "method": {"name": "r²SCAN+U by independent particles, moved to HSE06's gap, without excitons, local fields, phonons or spin–orbit coupling", "program": "dft", "known_error": "We have no test on magnets, and in our tests on 54 other crystals with direct gaps over 1.2 eV, it missed the refractive index measured below the gap by 3% on average."}, "notes": ["In a magnet one shift for all transitions is crude, and those within an ion's own shell, which colour many such crystals, are missing.", "The onsets share the error of HSE06's gap. In our tests on 44 magnetic insulators of 3d metals, HSE06 missed the measured gap, mostly an edge of absorption, by 0.7 eV on average, and was usually too wide.", "Coordinates of k are in the reciprocal axes of the conventional cell.", "The remaining notes are on the crystal's structure and ground state.", "In our tests on oxides, the gap in r²SCAN with a U missed measured ones by 0.5 eV on average, and was about as often too wide as too narrow.", "r²SCAN+U can choose the wrong magnetic order, or give one to a crystal that really has none."], "caution": "The crystal's structure or ground state is in some doubt; see the notes after the results.", "values": {"refractive_index_at_long_wavelengths": 1.83, "electronic_permittivity": 3.36, "refractive_index_at_589_nm": 1.86, "refractive_index_at_589_nm_by_polarisation": {"at 15° from c": 1.85, "at 28° from a": 1.86, "along b": 1.87}, "birefringence_at_long_wavelengths": 0.017, "birefringence_at_589_nm": 0.019, "abbe_number": 43, "onset_of_direct_absorption_at_1_per_μm_eV": 4.81, "onset_above_band_gap_eV": 0.2, "onset_of_direct_absorption_at_10_per_μm_eV": 6.31, "direct_absorption_at_589_nm_per_μm": 0, "efficiency_of_an_ideal_solar_cell_0.5_μm_thick_by_direct_absorption_percent": 0.0}, "structure": {"cell": {"a": 9.528, "b": 8.738, "c": 5.349, "beta": 103}, "sites": [["Li", "4e", 0.2439, 0.0097, 0.461], ["Cr", "4e", 0.2486, 0.6593, 0.4599], ["Ge", "4e", 0.0548, 0.1588, 0.8259], ["Ge", "4e", 0.4527, 0.1558, 0.2284], ["O", "4e", 0.1126, 0.1863, 0.1603], ["O", "4e", 0.133, 0.5048, 0.2428], ["O", "4e", 0.1359, 0.6679, 0.7403], ["O", "4e", 0.3575, 0.6667, 0.1823], ["O", "4e", 0.3817, 0.2079, 0.4939], ["O", "4e", 0.3855, 0.5257, 0.6713]], "relaxed_in": "r²SCAN+U (U = 1 eV on Cr)", "starting_structure": "a measured one from the Crystallography Open Database"}, "ground_state": {"method": "r²SCAN+U", "program": "dft", "energy_above_hull_meV_per_atom": 29, "magnetic_order": "ferromagnetic", "kind_of_order_is_decided_in_this_method": false}, "notes_on_the_results": {"notes": ["Every transition is moved up by 1.56 eV, which makes the least direct gap 4.76 eV, as in HSE06. The band gap in HSE06 is 4.61 eV, and without phonons nothing is absorbed between the two.", "The transition across r²SCAN+U's least direct gap, at a point near k = (0.36, 0.05, −0.41), is weak: its Kane energy 2|p|²/m is 0.02 eV, as a mean over polarisations. That is summed over the 2 transitions within about 0.03 eV of the lowest. The first transition at that point whose mean Kane energy is 1 eV or more lies 2.06 eV higher.", "The polarisations' onsets lie close together: their spread, from where one reaches 1 per μm to where all do, is 0.04 eV.", "Up to 12 eV, the mean ε₂, smoothed by 0.1 eV, has a peak of 4.0 at 7.8 eV.", "The remaining notes are on the crystal's structure and ground state.", "The magnetic order is undecided, since the lowest states are too close to rank with confidence.", "The gap depends on the order: in r²SCAN+U and on the same k-points, another state, with opposed spins and no net moment, has a gap that is 0.13 eV wider."]}, "run_times": {"this_property": ["HSE06 single point with band energies (40 atoms, 16 k-points, bands at 7 k-points, spin-polarised): 72 s on 16 vCPUs (AMD EPYC).", "r²SCAN+U single point with independent-particle optics (40 atoms, 96 k-points, 290 bands, k·p interpolation between the k-points, spin-polarised): 2.2 min on 16 vCPUs (Intel Xeon).", "r²SCAN+U single point with independent-particle optics (40 atoms, 96 k-points, 1 k-point for the optics, 78 empty bands, spin-polarised): 95 s on 16 vCPUs (AMD EPYC).", "Together these used 80 vCPU-minutes."]}}